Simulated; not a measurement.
{"formula": "ScF3", "space_group": "Pm-3m", "property": "relaxed structure and ground state", "method": {"name": "PBE", "program": "dft", "in_general": "The crystal is relaxed with density functional theory in a plane-wave PAW code, using PBE, a GGA functional, with spin. DFT starts from a learned potential's guess (PET-MAD or PET-OMat) where that lies near the starting structure, and from the starting structure too where the guess goes far. A few collinear magnetic orders are tried wherever a moment survives, and the relaxation keeps the starting symmetry unless such an order lowers it. All this is at 0 K, for perfectly ordered crystals, without zero-point energy, spin–orbit coupling, a Hubbard U or long-range dispersion forces."}, "structure": {"cell": {"a": 4.063}, "sites": [["Sc", "1a", 0, 0, 0], ["F", "3d", 0.5, 0, 0]], "relaxed_in": "PBE", "starting_structure": "a measured one from the Crystallography Open Database", "before_relaxation": {"space_group": "Pm-3m", "cell": {"a": 4.012}, "sites": [["Sc", "1a", 0, 0, 0], ["F", "3d", 0.5, 0, 0]]}}, "values": {"volume_Å3_per_atom": 16.77, "density_g_per_cm3": 2.52, "formation_energy_eV_per_atom": -3.966, "band_gap_eV": 6.14, "least_direct_gap_eV": 6.66, "magnetic_order": "none"}, "measured": ["Measured at 300 K: a = 4.012 Å (Hu et al., Journal of the American Chemical Society, 2014; COD 4127282). The relaxed volume is 3.9% larger."], "notes_on_the_results": {"notes": ["Relaxed ScF₃: space group Pm-3m, 4 atoms in the primitive cell, 16.77 Å³ per atom, 2.52 g/cm³", "Neighbours: Sc has 6 F at 2.03 Å [ScF₆ octahedron]. F has 2 Sc at 2.03 Å (180° apart).", "Formation energy: −3.966 eV per atom, from hcp Sc (space group P6_3/mmc) and F₂ molecules.", "Magnetism: no moments survive from a start with parallel spins.", "Band gap (PBE): 6.14 eV, indirect, from R to Γ. The least direct gap is 6.66 eV, at Γ."]}, "run_times": {"this_calculation": ["PBE single point, 2 runs (4 atoms): 1 s (128 k-points, spin-polarised) and 1 s (9×9×9 k-mesh) on 4 vCPUs (Intel Xeon).", "PBE relaxation (4 atoms, 128 k-points, 5 steps): 3 s on 4 vCPUs (Intel Xeon).", "PBE single point with band energies, 2 runs (4 atoms, 128 k-points): 1 s (bands at 49 k-points) and 1 s (bands at 4 k-points) on 4 vCPUs (Intel Xeon).", "Together these used 28 vCPU-seconds."]}}